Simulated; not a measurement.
{"formula": "BaMgZn2Ge2", "space_group": "P-3m1", "property": "Bader charges", "method": {"name": "r²SCAN, with Bader's analysis of the density", "program": "our DFT code", "known_error": "In our tests on over 100 crystals, our DFT code's and VASP's mean charges of an element differed by 0.01 e in the median, and by about 0.3 e at most, in perchlorates, where our DFT code's match a calculation with all the electrons."}, "notes": ["A Bader charge is not an oxidation state: in a salt it's usually smaller, and in an alloy it also counts how the atoms share the space.", "Our own script averages the atoms' charges, and gives any maximum of the density on a bond between two like atoms of a non-metal or metalloid to those atoms.", "Electrons between the atoms, as in an electride, count as an atom's unless the density has a maximum there."], "values": {"mean_charges_e": {"Ba": 1.22, "Mg": 1.6, "Zn": -0.2, "Ge": -1.21}, "mean_basin_volumes_Å3": {"Ba": 27.9, "Mg": 6.5, "Zn": 19.5, "Ge": 29.1}}, "structure": {"cell": {"a": 4.329, "c": 8.116}, "sites": [["Ba", "1a", 0, 0, 0], ["Mg", "1b", 0, 0, 0.5], ["Zn", "2d", "1/3", "2/3", 0.3294], ["Ge", "2d", "1/3", "2/3", 0.721]], "relaxed_in": "r²SCAN", "starting_structure": "a calculated one from the Alexandria database"}, "ground_state": {"method": "r²SCAN", "program": "our DFT code", "energy_above_hull_meV_per_atom": 49, "magnetic_order": "none"}, "run_times": {"this_property": ["Our DFT code, r²SCAN single point with Bader charges (6 atoms, 882 k-points): 15 s on 4 vCPUs (AMD EPYC)."]}}